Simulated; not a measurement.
{"formula": "LaRhBi2", "space_group": "C2/c", "property": "plasma frequency and Fermi velocity", "method": {"name": "r²SCAN+rVV10", "program": "The DFT code and BoltzTraP2 26.3.1", "known_error": "In our tests on 28 metals, its plasma frequencies missed the measured ones by 13% in the median and were mostly too high, most of all in the magnets Fe and FeSn, at 1.7 and 2.6 times the measured."}, "notes": ["BoltzTraP2 interpolated the bands from 330 irreducible k-points. The sums over the Fermi surface are at 300 K, without spin–orbit coupling. The plasma frequency is Drude's, unscreened. All electrons are taken to have one mean free path λ, which isn't calculated. Correlations that make electrons heavier are left out."], "caution": "The crystal's structure or ground state is in some doubt; see the notes after the results.", "values": {"plasma_frequency_eV": 3.13, "rms_fermi_velocity_1e5_m_per_s": 4.14, "resistivity_times_mean_free_path_1e-16_ohm_m2": 23.2, "lowest_plasma_frequency_eV": 2.52, "highest_plasma_frequency_eV": 4.04, "resistivity_times_mean_free_path_along_best_axis_1e-16_ohm_m2": 15.5, "resistivity_times_mean_free_path_along_worst_axis_1e-16_ohm_m2": 31.5}, "structure": {"cell": {"a": 6.038, "b": 13.083, "c": 6.157, "beta": 118.87}, "sites": [["La", "4e", 0, 0.1458, 0.25], ["Rh", "4e", 0, 0.7313, 0.25], ["Bi", "8f", 0.1842, 0.3981, 0.1294]], "relaxed_in": "r²SCAN+rVV10", "starting_structure": "a calculated one from the Alexandria database"}, "ground_state": {"method": "r²SCAN+rVV10", "program": "dft", "energy_above_hull_meV_per_atom": 50, "magnetic_order": "none"}, "notes_on_the_results": {"notes": ["The plasma frequency is 4.04 eV at 9° from c, 2.60 along b and 2.52 at 9° from the normal to the bc plane, with a root mean square of 3.13. On their own k-mesh, these sums have 0.58 states per eV and atom at the Fermi level.", "The resistivity times λ is 15.5 × 10⁻¹⁶ Ω m² at 3° from c, 30.3 along b and 31.5 at 3° from the normal to the bc plane, with a harmonic mean of 23.2.", "The remaining notes are on the crystal's structure and ground state.", "Another structure of this formula, one from Alexandria in space group P4/nmm, lies 30 meV per atom below the crystal."]}, "run_times": {"this_property": ["r²SCAN+rVV10 single point with band energies, 3 runs (8 atoms, 240 k-points): from 22 s (bands at 124 k-points) to 29 s (bands at 330 k-points) on 16 vCPUs (Intel Xeon), summing to 78 s.", "BoltzTraP2, band interpolation and Boltzmann transport, 2 runs (8 atoms, 5 bands): 4 s (124 irreducible k-points) and 4 s (330 irreducible k-points) on 4 vCPUs (AMD EPYC).", "Together these used 21 vCPU-minutes."]}}